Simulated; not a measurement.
{"material": "amorphous SiO₂/largely crystalline HfO₂ with an oxide layer of 75% Mo and 25% P", "family": "dipole layers between amorphous silica and largely crystalline hafnia", "design": {"dopant": "Mo", "codopant": "P", "share": 25}, "added_cations_1e14_per_cm2": {"Mo": 5.44, "P": 1.81}, "method": "Learned potentials made this structure. NEP89 quenched the two films, and PET-MAD relaxed them, and then, with every mass set to 25 u, melted the middle of the stack at 5000 K, held it at 3200 K for 4.5 ps, cooled it to 1400 K in 9 ps and then to 100 K, and relaxed it. r²SCAN at 500 eV (PAW, Γ point, dipole correction) then relaxed it for up to 12 steps, towards 0.12 eV/Å. Atoms tagged 0 stayed where the potentials put them, and those tagged 2 moved as one body. The undoped stacks' and crystalline oxides' values were calculated beforehand in the DFT code, with the same PAW files. A threshold shift is the vacuum step of a blank, which is the same stack with a layer of HfO₂, less this stack's. In trials with P alone, no chain of bonds joined the silica to the hafnia in 3 of 16 cells. The shift of such a cell is that of two separate faces with the oxide between them, and not of a bonded gate stack.", "check_against_measurements": "This method missed its check: for six elements, differences between mean shifts were 0.32 V off, where 0.25 was allowed and predicting no change gives 0.44. That supports a large change's direction, and not its size. The other quantities are unchecked. No measured shift was compared for Mo. No measured shift was compared for P.", "limits": "There is no silicon channel, gate metal or fixed charge, and the layer was put at the interface by hand. The potentials have no explicit long-range electrostatics. PET-MAD's energies favour large dipoles more than r²SCAN's do, so it probably exaggerates differences between layers. The slab's free faces can set its gap. The melt's height is fixed by an assumed volume for each oxide, which the added thickness mostly repeats.", "note": "This is one small glass. Its step scatters from glass to glass by 0.6 to 1.2 V, depending on the layer, so only the mean of many is a prediction. A state's shares are as the DFT code divides it among the atoms, and another division would give other shares.", "zero_of_the_shifts": "The blank only adds HfO₂ to HfO₂, which should shift nothing, yet its vacuum step lies 0.26 ± 0.05 V from that of the stack with no layer, for an unknown cause. So the zero of these shifts is unsure by about that much, and those from the blank were mostly more negative than the measured ones. This layer's mean shift is negative from the blank and positive from the stack with no layer, so the calculation doesn't show which way it moves a threshold.", "r2SCAN": {"vacuum_step_hafnia_less_silica_eV": -0.477, "slab_gap_eV": 1.154, "highest_filled_state_shares": {"Si": 0.0, "O": 0.93, "Hf": 0.07, "Mo": 0.0, "P": 0.0}, "lowest_empty_state_shares": {"Si": 0.02, "O": 0.36, "Hf": 0.0, "Mo": 0.62, "P": 0.0}, "threshold_shift_V": -1.149, "largest_force_left_eV_per_angstrom": 1.291, "dopants": {"Mo": {"effective_coordination_number": 3.87, "oxygen_bond_angstrom": 1.781, "share_of_its_oxygens_on_Si": 0.17, "share_of_its_oxygens_on_Hf": 0.38}, "P": {"effective_coordination_number": 3.82, "oxygen_bond_angstrom": 1.54, "share_of_its_oxygens_on_Si": 0.0, "share_of_its_oxygens_on_Hf": 0.29}}, "Si_O_Si_bridges": 46, "oxygens_on_one_Si": 4, "O_O_bonds": 0}, "structure_from_the_learned_potentials": {"cell_angstrom": [10.5, 10.5, 31.0], "elements": "Si Si O O Si O O Si O Si Si Si O O O O Si Si O O O O Si O O O O O Si O Si O O O O O Si O Si O Si O O O O O O O O O Si O Si Si Si Si O Si O O O O O Si Si O O O O O O Si O O O O O O Hf O O O O O Hf O O Hf O Hf O O Hf O O O Hf Hf O Hf Hf O O Hf O O O O Hf Hf O Hf Hf Hf O O O O Hf O O O O O O O Hf O Hf Hf O O Hf O O O O Hf Hf Hf O Hf O O Mo O O O O P O O Mo Mo O O O Mo Mo O O O O O O P O Mo O O O O O O O", "tags": "1001111011100101110100101010010110101001110001111110100011100001001110101122122121122222211111211212222112122221212111122211111121222121212111221111111111111111111111111111111", "positions_angstrom": [[6.317, 4.397, 12.344], [10.06, 7.42, 6.42], [2.42, 7.739, 7.559], [3.71, 7.802, 9.753], [10.341, 0.765, 12.55], [0.705, 3.533, 9.532], [6.618, 4.734, 10.785], [6.4, 3.985, 6.967], [5.502, 10.196, 10.858], [2.49, 1.512, 12.1], [7.559, 1.566, 12.512], [7.18, 6.887, 6.114], [9.618, 8.591, 7.472], [3.849, 0.863, 12.628], [2.889, 2.609, 8.483], [0.731, 9.371, 9.804], [10.158, 3.298, 10.714], [7.81, 4.577, 9.701], [6.654, 5.325, 6.024], [10.278, 4.599, 11.69], [2.307, 5.9, 5.763], [6.117, 7.909, 5.384], [3.496, 4.326, 11.54], [0.992, 3.598, 6.957], [4.187, 4.15, 10.096], [8.722, 7.001, 5.555], [8.928, 6.616, 12.66], [6.251, 1.048, 8.531], [8.091, 9.01, 7.837], [4.737, 4.137, 12.56], [3.432, 8.661, 8.409], [2.188, 0.804, 10.685], [1.302, 1.161, 13.235], [0.709, 1.144, 8.404], [8.685, 3.289, 10.094], [4.889, 4.062, 7.536], [9.67, 6.065, 11.313], [2.571, 5.163, 8.238], [4.986, 8.916, 6.009], [2.343, 8.424, 11.74], [1.581, 0.146, 9.336], [10.452, 9.685, 12.219], [0.806, 8.001, 5.516], [0.138, 6.085, 7.181], [6.625, 2.439, 6.386], [2.062, 3.278, 14.819], [7.578, 1.133, 10.937], [4.813, 7.056, 11.984], [10.354, 1.821, 11.315], [8.735, 5.899, 9.992], [3.369, 7.265, 11.237], [2.778, 10.134, 8.402], [0.81, 8.678, 11.269], [1.266, 2.675, 8.292], [3.678, 4.028, 8.603], [6.469, 0.862, 6.906], [2.741, 5.767, 11.47], [5.167, 10.46, 12.456], [7.273, 3.141, 12.722], [7.447, 4.266, 8.166], [7.717, 10.283, 6.85], [4.834, 8.659, 7.615], [3.55, 8.438, 5.322], [6.739, 0.224, 9.883], [1.484, 5.181, 7.012], [7.299, 7.582, 7.6], [2.484, 3.112, 11.89], [7.703, 9.518, 9.343], [8.93, 1.087, 13.259], [5.354, 0.035, 5.981], [5.079, 9.116, 13.373], [2.321, 7.546, 5.944], [1.32, 10.242, 15.722], [7.077, 2.972, 16.234], [3.67, 4.409, 25.627], [6.116, 7.904, 25.675], [5.106, 1.362, 21.814], [6.435, 6.152, 23.862], [7.552, 0.904, 24.142], [7.582, 0.898, 22.07], [3.714, 6.148, 23.666], [3.665, 9.252, 15.824], [10.357, 4.894, 21.457], [8.969, 9.651, 23.666], [7.553, 4.403, 24.148], [8.923, 7.904, 25.623], [3.669, 0.904, 25.618], [2.304, 7.901, 24.144], [6.11, 0.899, 25.667], [8.945, 3.461, 16.409], [7.097, 0.695, 19.553], [3.493, 1.24, 15.589], [9.156, 0.898, 19.704], [7.595, 7.788, 22.034], [8.917, 0.906, 25.619], [0.105, 0.329, 18.574], [1.882, 1.014, 18.977], [10.217, 6.151, 25.252], [10.346, 7.385, 21.357], [2.304, 4.403, 24.149], [4.969, 9.65, 25.246], [6.434, 2.654, 23.86], [1.189, 9.652, 23.864], [7.16, 9.613, 21.243], [1.456, 2.6, 20.296], [6.114, 4.399, 25.678], [9.026, 9.469, 20.444], [8.963, 2.657, 23.666], [4.966, 6.15, 25.254], [2.3, 0.904, 24.147], [3.714, 2.66, 23.668], [8.692, 6.098, 21.555], [7.555, 7.901, 24.148], [3.389, 2.587, 21.504], [1.185, 6.151, 23.857], [2.176, 7.975, 22.04], [8.666, 2.138, 17.963], [3.204, 0.026, 17.804], [6.736, 2.612, 21.195], [8.921, 4.409, 25.624], [3.717, 9.649, 23.662], [1.184, 2.652, 23.857], [2.4, 0.943, 22.191], [5.337, 9.114, 20.713], [2.256, 4.324, 22.055], [1.697, 2.278, 17.3], [0.049, 2.857, 21.718], [3.616, 3.933, 18.567], [10.216, 9.651, 25.253], [1.57, 6.166, 21.266], [0.866, 7.9, 25.674], [0.86, 0.904, 25.676], [4.966, 2.652, 25.253], [1.672, 7.933, 16.786], [0.864, 4.4, 25.674], [7.512, 4.425, 22.015], [3.673, 7.902, 25.616], [3.792, 10.136, 21.292], [10.215, 2.652, 25.251], [0.432, 9.354, 21.53], [1.223, 6.336, 19.159], [6.649, 1.863, 17.84], [6.44, 9.65, 23.854], [8.963, 6.154, 23.666], [8.573, 6.31, 14.448], [6.614, 5.64, 13.361], [7.887, 5.748, 16.566], [5.481, 0.399, 16.84], [8.073, 6.11, 19.609], [2.066, 8.909, 15.548], [6.36, 0.752, 13.188], [3.572, 6.007, 20.261], [4.669, 4.843, 19.51], [1.522, 1.891, 15.591], [1.939, 9.771, 20.265], [4.475, 6.771, 14.843], [1.931, 8.181, 14.294], [7.378, 6.664, 18.045], [5.539, 7.34, 13.708], [0.01, 5.024, 17.027], [9.528, 7.442, 17.921], [9.863, 7.057, 15.259], [8.947, 4.593, 14.579], [5.688, 5.918, 18.366], [0.224, 7.213, 11.021], [4.006, 0.15, 16.532], [3.665, 1.231, 19.97], [0.501, 6.648, 17.569], [7.04, 8.304, 17.893], [4.946, 3.938, 21.146], [6.225, 3.251, 19.204], [10.19, 2.18, 15.509], [7.147, 7.644, 14.617], [8.871, 2.721, 20.624], [10.358, 0.819, 21.506]]}, "structure_after_r2SCAN": {"cell_angstrom": [10.5, 10.5, 31.0], "elements": "Si Si O O Si O O Si O Si Si Si O O O O Si Si O O O O Si O O O O O Si O Si O O O O O Si O Si O Si O O O O O O O O O Si O Si Si Si Si O Si O O O O O Si Si O O O O O O Si O O O O O O Hf O O O O O Hf O O Hf O Hf O O Hf O O O Hf Hf O Hf Hf O O Hf O O O O Hf Hf O Hf Hf Hf O O O O Hf O O O O O O O Hf O Hf Hf O O Hf O O O O Hf Hf Hf O Hf O O Mo O O O O P O O Mo Mo O O O Mo Mo O O O O O O P O Mo O O O O O O O", "tags": "1001111011100101110100101010010110101001110001111110100011100001001110101122122121122222211111211212222112122221212111122211111121222121212111221111111111111111111111111111111", "positions_angstrom": [[6.278, 4.465, 12.351], [10.06, 7.42, 6.42], [2.42, 7.739, 7.559], [3.647, 7.847, 9.783], [10.334, 0.787, 12.525], [0.689, 3.548, 9.514], [6.583, 4.765, 10.78], [6.4, 3.985, 6.967], [5.516, 10.218, 10.885], [2.47, 1.533, 12.106], [7.56, 1.628, 12.526], [7.18, 6.887, 6.114], [9.618, 8.591, 7.472], [3.881, 0.977, 12.617], [2.889, 2.609, 8.483], [0.757, 9.393, 9.828], [10.149, 3.304, 10.703], [7.782, 4.591, 9.709], [6.654, 5.325, 6.024], [10.268, 4.606, 11.684], [2.307, 5.9, 5.763], [6.117, 7.909, 5.384], [3.46, 4.332, 11.541], [0.992, 3.598, 6.957], [4.167, 4.146, 10.1], [8.722, 7.001, 5.555], [8.93, 6.638, 12.655], [6.251, 1.048, 8.531], [8.091, 9.01, 7.837], [4.702, 4.182, 12.561], [3.432, 8.661, 8.409], [2.241, 0.845, 10.659], [1.294, 1.116, 13.16], [0.709, 1.144, 8.404], [8.666, 3.313, 10.104], [4.889, 4.062, 7.536], [9.664, 6.07, 11.306], [2.571, 5.163, 8.238], [4.986, 8.916, 6.009], [2.265, 8.389, 11.84], [1.6, 0.165, 9.347], [10.343, 9.695, 12.189], [0.806, 8.001, 5.516], [0.138, 6.085, 7.181], [6.625, 2.439, 6.386], [1.394, 3.422, 14.865], [7.572, 1.17, 10.948], [4.754, 7.103, 11.975], [10.339, 1.813, 11.256], [8.708, 5.91, 9.998], [3.297, 7.278, 11.25], [2.778, 10.134, 8.402], [0.76, 8.696, 11.291], [1.266, 2.675, 8.292], [3.678, 4.028, 8.603], [6.469, 0.862, 6.906], [2.7, 5.77, 11.453], [5.165, 10.536, 12.473], [7.236, 3.204, 12.734], [7.447, 4.266, 8.166], [7.717, 10.283, 6.85], [4.834, 8.659, 7.615], [3.55, 8.438, 5.322], [6.746, 0.242, 9.899], [1.484, 5.181, 7.012], [7.299, 7.582, 7.6], [2.441, 3.139, 11.901], [7.704, 9.531, 9.343], [8.953, 1.197, 13.259], [5.354, 0.035, 5.981], [4.981, 9.198, 13.397], [2.321, 7.546, 5.944], [0.935, 10.755, 15.919], [6.619, 3.261, 16.626], [3.487, 5.35, 26.046], [5.932, 8.844, 26.094], [4.975, 2.581, 22.115], [6.252, 7.092, 24.282], [7.369, 1.844, 24.562], [7.335, 1.815, 22.439], [3.531, 7.089, 24.086], [3.307, 9.81, 16.234], [10.109, 5.825, 21.815], [8.786, 10.592, 24.085], [7.37, 5.343, 24.568], [8.74, 8.844, 26.043], [3.486, 1.845, 26.037], [2.12, 8.841, 24.564], [5.927, 1.839, 26.087], [8.398, 3.906, 16.839], [6.858, 1.142, 19.851], [3.1, 1.778, 15.991], [8.827, 1.78, 20.214], [7.347, 8.734, 22.474], [8.734, 1.846, 26.038], [-0.274, 1.317, 18.999], [1.56, 1.83, 19.414], [10.034, 7.092, 25.671], [10.146, 8.29, 21.931], [2.121, 5.343, 24.568], [4.785, 10.59, 25.665], [6.251, 3.594, 24.28], [1.006, 10.592, 24.284], [6.764, 10.527, 21.688], [1.16, 3.388, 20.694], [5.931, 5.339, 26.097], [8.762, 10.355, 21.004], [8.779, 3.597, 24.086], [4.783, 7.09, 25.673], [2.117, 1.844, 24.566], [3.53, 3.6, 24.087], [8.473, 7.075, 21.965], [7.372, 8.842, 24.567], [3.269, 3.406, 21.765], [1.002, 7.091, 24.276], [2.083, 8.951, 22.44], [8.168, 2.959, 18.559], [2.618, 0.589, 18.168], [6.58, 3.668, 21.711], [8.738, 5.35, 26.043], [3.534, 10.59, 24.081], [1.0, 3.592, 24.276], [2.254, 1.852, 22.6], [4.927, 9.976, 21.328], [2.014, 5.212, 22.434], [1.464, 3.024, 17.638], [-0.138, 3.801, 22.142], [3.225, 4.48, 19.675], [10.033, 10.591, 25.673], [1.32, 7.056, 21.706], [0.682, 8.84, 26.093], [0.676, 1.844, 26.095], [4.782, 3.592, 25.672], [1.297, 8.49, 17.009], [0.681, 5.34, 26.094], [7.354, 5.443, 22.477], [3.49, 8.843, 26.036], [3.148, 10.639, 21.792], [10.032, 3.593, 25.67], [-0.052, 10.311, 22.127], [0.857, 7.088, 19.601], [6.181, 2.427, 18.428], [6.256, 10.591, 24.274], [8.78, 7.094, 24.085], [8.423, 6.511, 14.414], [6.537, 5.75, 13.325], [7.651, 5.93, 17.145], [4.986, 0.941, 17.437], [7.639, 7.104, 20.077], [1.768, 9.45, 15.809], [6.385, 0.777, 13.207], [3.235, 7.061, 20.585], [4.309, 5.745, 20.125], [1.054, 2.309, 16.078], [1.352, 10.622, 20.719], [4.211, 6.873, 14.768], [1.752, 8.758, 14.525], [7.061, 7.115, 18.366], [5.374, 7.417, 13.719], [-0.091, 5.641, 17.36], [9.131, 7.9, 18.124], [9.587, 7.366, 15.275], [8.645, 4.855, 14.891], [5.337, 6.427, 18.729], [0.188, 7.232, 10.976], [3.554, 0.722, 16.985], [3.357, 1.758, 20.422], [0.217, 7.235, 17.948], [6.648, 8.608, 17.733], [4.828, 5.17, 21.753], [5.883, 3.873, 19.758], [9.734, 2.53, 16.149], [6.941, 7.682, 14.725], [8.64, 3.659, 21.056], [10.048, 1.78, 22.045]]}, "run_times": ["melt and quench of 2 cells with the learned potential PET-MAD, 64 runs (175 atoms): 2,249 to 5,786 s each on 4 vCPUs (AMD EPYC, Intel Xeon).", "r²SCAN relaxation, 127 runs (175 atoms): 171 to 1,363 s each on 16 vCPUs (AMD EPYC, Intel Xeon).", "HSE06 single point, 3 runs (175 atoms): 626 to 751 s each on 16 vCPUs (AMD EPYC).", "r²SCAN relaxation (175 atoms): 1,046 s on 16 vCPUs (Intel Xeon)."]}